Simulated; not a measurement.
{"material": "C2/m TaAs₂(10-1) on P4/mmm CoPt(101)", "family": "joints between two conductors", "design": {"substrate": "CoPt", "film": "TaAs2", "fit": 1}, "method": "One abrupt interface between two stoichiometric slabs in vacuum, at 0 K, with the film strained to the substrate. Indices are on the axes of each space group's standard setting. Each crystal was relaxed beforehand in r²SCAN+rVV10 in VASP. The learned potential PET-MAD ranked its faces and endings, and with D3 chose the arrangement, and but for magnetic metals and some other magnets set the film's thinning and inner displacements and each slab's far face, which DFT holds as they are. r²SCAN+rVV10 in our DFT code (PAW, 480 eV, dipole correction) relaxed up to 6 Å on each side of the interface, and the same atoms of each slab alone, for up to three pairs of endings. The values are those of the pair with the highest work of separation less the cost of its two cuts, which is the potential's less what the bare slabs gain in DFT.", "check_against_measurements": {"summary": "The works were compared with published values for 30 pairs. The 6 pairs of solid elements, whose values rest on estimated surface energies, were 0.27 J/m² off (root mean square), but the 24 of a metal on a carbide, nitride or boride, mostly measured as liquid drops and then raised by 28% (the median by which the solid metals' calculated surface energies exceed their liquids' measured surface tensions), were 1.3 J/m² too high on average, and their differences hardly beat predicting none (1.15 against 1.26 J/m²). The work functions of 41 faces, nearly all of elements, were 0.31 eV off, and 0.11 eV too low on average. Works between other compounds, and the distance, are unchecked. About a fifth of the library was added after this comparison: most of its magnets, ordered alloys and semimetals, every crystal of over 24 atoms, and those with Pr, Nd or a noble gas.", "properties": {"work of separation": {"bar": "missed, with an error in a change of 1.18 J/m², against a bar of 0.45 and 1.44 for predicting no change", "least_change_taken_as_resolved": "1.45 J/m²"}, "contact potential": {"bar": "missed, with an error in a change of 0.41 eV, against a bar of 0.30 and 0.82 for predicting no change", "least_change_taken_as_resolved": "0.45 eV"}}}, "warnings": ["Nothing tests how far the two crystals would react in time, or whether this interface could be grown. Other faces, endings or oxygen contents can give very different values."], "caution": "Some of these results are doubtful; see the notes after them.", "substrate": {"formula": "CoPt", "space_group": "P4/mmm", "lattice_lengths_A": [2.672, 2.672, 3.711], "face": "(101)", "cells_in_the_ending": 1, "outer_planes_before_relaxing": "CoPt, CoPt at 2.2 Å", "on_the_relaxed_bare_face": "each element's outermost atom lies at a depth of 0.0 Å for Pt and 0.1 Å for Co", "bare_work_function_eV": 5.12}, "film": {"formula": "TaAs2", "space_group": "C2/m", "lattice_lengths_A": [9.348, 3.406, 7.78], "face": "(10-1)", "cells_in_the_ending": 1, "outer_planes_before_relaxing": "As, As at 0.6 Å, Ta at 1.2 Å, Ta at 1.7 Å", "on_the_relaxed_bare_face": "each element's outermost atom lies at a depth of 0.0 Å for As and 1.2 Å for Ta", "note": "The lattice lengths are the unstrained crystal's, and the bare levels the strained film's.", "bare_work_function_eV": 5.34}, "fit": "2 cells of TaAs₂(10-1) on 5 of CoPt(101), with [010] along [12-1], in 61.1 Å² and 108 atoms; the film is strained by +4.4% and −1.3% in the plane and −0.5% along its normal", "values": {"work_of_separation_J_per_m2": 2.34, "shortest_distance_across_A": 2.36, "contact_potential_eV": 0.22}, "standard_errors": {}, "definitions": {"work_of_separation_J_per_m2": "The energy to part the interface into two relaxed slabs, with the film still strained.", "shortest_distance_across_A": "The shortest distance between an atom of the substrate and one of the film.", "contact_potential_eV": "The film's work function less the substrate's, on the bare faces that join."}, "search": ["the learned potential PET-MAD, with D3's dispersion, relaxed 32 placings, and has a work of separation of 3.08 J/m² for this one", "CoPt ends, before relaxing and in one cell of its face, in CoPt, CoPt at 2.2 Å", "TaAs₂ ends, before relaxing and in one cell of its face, in As, As at 0.6 Å, Ta at 1.2 Å, Ta at 1.7 Å", "CoPt's (101) is (111) on the fcc-like axes that are often used for it", "the potential has no spin, and was given Ni in place of Co", "in the search, ferromagnetic CoPt kept its bulk's structure throughout"], "other_endings": [], "bonding": "shortest distance across 2.36 Å (As–Pt, the film's atom first); contacts within 1.17 times their covalent radii and 0.7 Å of both atoms' shortest: As–Pt 6.5 per nm² at 2.36–2.68 Å, As–Co 9.8 per nm² at 2.37–2.64 Å, Ta–Pt 3.3 per nm² at 2.76–3.03 Å, Ta–Co 3.3 per nm² at 3.07–3.10 Å", "structure": {"cell_A": [[-5.344, 4.573, 0.0], [-8.016, -4.573, 0.0], [0.0, 0.0, 40.32]], "symbols": "Co Pt Co Pt Co Pt Co Pt Co Pt Co Pt Co Pt Co Pt Co Pt Co Pt Co Pt Co Pt Co Pt Co Pt Co Pt Co Pt Co Pt Co Pt Co Pt Co Pt Co Pt Co Pt Co Pt Co Pt Co Pt Co Pt Co Pt Co Pt Co Pt Co Pt As As Ta Ta As As As As Ta Ta As As As As Ta Ta As As As As Ta Ta As As As As Ta Ta As As As As Ta Ta As As As As Ta Ta As As As As Ta Ta As As", "substrate_atoms": 60, "positions_from_the_learned_potential_A": [[-10.69, 1.34, 7.19], [-4.01, -0.95, 7.19], [-5.34, -1.67, 9.36], [-9.35, 0.62, 9.36], [-5.34, -0.11, 11.53], [-9.35, 2.18, 11.53], [-10.69, 1.45, 13.7], [-4.01, -0.84, 13.7], [-5.34, -1.56, 15.87], [-9.35, 0.73, 15.87], [-10.69, 0.0, 18.04], [-9.35, 2.29, 18.04], [-8.02, 1.34, 7.19], [-6.68, 3.63, 7.19], [-8.02, 2.9, 9.36], [-6.68, 0.62, 9.36], [-2.67, -0.11, 11.53], [-6.68, 2.18, 11.53], [-8.02, 1.45, 13.7], [-6.68, 3.74, 13.7], [-8.02, 3.01, 15.87], [-6.68, 0.73, 15.87], [-8.02, 0.0, 18.04], [-6.68, 2.29, 18.04], [-5.34, 1.34, 7.19], [-12.02, -0.95, 7.19], [-5.34, 2.9, 9.36], [-4.01, 0.62, 9.36], [-5.34, 4.46, 11.53], [-4.01, 2.18, 11.53], [-5.34, 1.45, 13.7], [-12.02, -0.84, 13.7], [-5.34, 3.01, 15.87], [-4.01, 0.73, 15.87], [-5.34, 0.0, 18.04], [-4.01, 2.29, 18.04], [-2.67, 1.34, 7.19], [-9.35, -0.95, 7.19], [-10.69, -1.67, 9.36], [-1.34, 0.62, 9.36], [-10.69, -0.11, 11.53], [-9.35, -2.4, 11.53], [-2.67, 1.45, 13.7], [-9.35, -0.84, 13.7], [-10.69, -1.56, 15.87], [-1.34, 0.73, 15.87], [-2.67, 0.0, 18.04], [-9.35, -2.29, 18.04], [-8.02, -3.23, 7.19], [-6.68, -0.95, 7.19], [-8.02, -1.67, 9.36], [-12.02, 0.62, 9.36], [-8.02, -0.11, 11.53], [-6.68, -2.4, 11.53], [-8.02, -3.12, 13.7], [-6.68, -0.84, 13.7], [-8.02, -1.56, 15.87], [-12.02, 0.73, 15.87], [0.0, 0.0, 18.04], [-6.68, -2.29, 18.04], [-6.04, -3.12, 33.13], [-6.48, 1.94, 32.68], [-8.96, 1.7, 31.99], [-8.11, -2.9, 31.47], [-5.38, 3.52, 31.17], [-8.41, -0.45, 30.28], [-8.23, 2.69, 29.65], [-8.61, -3.59, 28.99], [-5.83, 2.9, 28.51], [-4.97, -1.69, 27.94], [-7.53, -2.07, 27.41], [-7.91, 3.09, 26.77], [-5.09, 3.89, 26.05], [-8.13, -0.1, 25.41], [-8.02, -2.77, 24.88], [-1.82, -0.48, 24.31], [-7.05, 1.44, 23.9], [-12.78, -0.25, 23.13], [-7.28, -1.8, 22.43], [-2.25, -1.13, 21.73], [-7.6, 0.85, 21.45], [-9.32, -1.59, 20.69], [-1.32, 0.41, 19.93], [-9.61, 0.9, 19.85], [-8.71, -0.83, 33.13], [-3.8, -0.35, 32.68], [-6.29, -0.59, 31.99], [-10.78, -0.61, 31.47], [-2.7, 1.23, 31.17], [-5.74, -2.73, 30.28], [-5.56, 0.4, 29.65], [-11.28, -1.3, 28.99], [-3.16, 0.62, 28.51], [-7.64, 0.6, 27.94], [-10.21, 0.21, 27.41], [-5.24, 0.8, 26.77], [-2.41, 1.6, 26.05], [-5.46, -2.39, 25.41], [-10.7, -0.48, 24.88], [-4.48, 1.8, 24.34], [-4.38, -0.86, 23.88], [-10.1, -2.56, 23.14], [-10.0, 0.5, 22.52], [-4.96, 1.09, 21.82], [-4.79, -1.59, 21.41], [-12.09, 0.71, 20.61], [-3.88, 2.7, 20.35], [-6.54, -0.7, 19.76]], "relaxed_positions_A": [[-10.69, 1.34, 7.19], [-4.01, -0.95, 7.19], [-5.34, -1.67, 9.36], [-9.35, 0.62, 9.36], [-5.34, -0.11, 11.53], [-9.35, 2.18, 11.53], [-10.7, 1.43, 13.7], [-4.01, -0.87, 13.69], [-5.4, -1.59, 15.84], [-9.37, 0.73, 15.85], [-10.76, -0.09, 18.05], [-9.36, 2.46, 17.97], [-8.02, 1.34, 7.19], [-6.68, 3.63, 7.19], [-8.02, 2.9, 9.36], [-6.68, 0.62, 9.36], [-2.67, -0.11, 11.53], [-6.68, 2.18, 11.53], [-8.03, 1.43, 13.68], [-6.68, 3.72, 13.69], [-7.97, 3.0, 15.85], [-6.69, 0.73, 15.82], [-8.04, -0.03, 17.95], [-6.7, 2.24, 18.07], [-5.34, 1.34, 7.19], [-12.02, -0.95, 7.19], [-5.34, 2.9, 9.36], [-4.01, 0.62, 9.36], [-5.34, 4.46, 11.53], [-4.01, 2.18, 11.53], [-5.34, 1.41, 13.66], [-12.03, -0.88, 13.69], [-5.37, 2.98, 15.9], [-4.0, 0.7, 15.83], [-5.38, -0.03, 17.91], [-4.03, 2.2, 18.03], [-2.67, 1.34, 7.19], [-9.35, -0.95, 7.19], [-10.69, -1.67, 9.36], [-1.34, 0.62, 9.36], [-10.69, -0.11, 11.53], [-9.35, -2.4, 11.53], [-2.67, 1.42, 13.69], [-9.36, -0.86, 13.71], [-10.67, -1.59, 15.88], [-1.33, 0.72, 15.86], [-2.62, -0.02, 18.04], [-9.38, -2.28, 18.11], [-8.02, -3.23, 7.19], [-6.68, -0.95, 7.19], [-8.02, -1.67, 9.36], [-12.02, 0.62, 9.36], [-8.02, -0.11, 11.53], [-6.68, -2.4, 11.53], [-8.01, -3.15, 13.69], [-6.69, -0.85, 13.69], [-8.03, -1.58, 15.86], [-12.03, 0.67, 15.84], [0.01, -0.13, 18.04], [-6.74, -2.43, 18.01], [-6.03, -3.09, 33.19], [-6.46, 1.97, 32.74], [-8.95, 1.73, 32.06], [-8.09, -2.86, 31.53], [-5.36, 3.55, 31.23], [-8.39, -0.41, 30.35], [-8.22, 2.72, 29.72], [-8.59, -3.56, 29.06], [-5.81, 2.94, 28.58], [-4.95, -1.66, 28.0], [-7.52, -2.04, 27.47], [-7.89, 3.12, 26.83], [-5.07, 3.92, 26.11], [-8.11, -0.07, 25.47], [-8.01, -2.73, 24.94], [-1.81, -0.46, 24.38], [-7.05, 1.45, 23.92], [-12.77, -0.23, 23.2], [-7.27, -1.76, 22.5], [-2.24, -1.12, 21.78], [-7.56, 0.82, 21.46], [-9.35, -1.51, 20.77], [-1.25, 0.46, 20.06], [-9.57, 1.0, 19.84], [-8.7, -0.8, 33.19], [-3.79, -0.31, 32.74], [-6.27, -0.55, 32.06], [-10.76, -0.58, 31.53], [-2.69, 1.27, 31.23], [-5.72, -2.7, 30.35], [-5.55, 0.43, 29.72], [-11.26, -1.27, 29.06], [-3.14, 0.65, 28.58], [-7.63, 0.63, 28.0], [-10.19, 0.24, 27.47], [-5.22, 0.83, 26.83], [-2.4, 1.63, 26.11], [-5.44, -2.35, 25.47], [-10.68, -0.45, 24.94], [-4.49, 1.82, 24.39], [-4.37, -0.84, 23.91], [-10.09, -2.52, 23.2], [-9.96, 0.55, 22.56], [-4.95, 1.15, 21.84], [-4.8, -1.53, 21.44], [-12.04, 0.75, 20.71], [-3.89, 2.76, 20.34], [-6.61, -0.85, 19.76]], "largest_force_eV_per_A": 0.065}, "notes_on_the_results": {"warnings": ["TaAs₂ has few states at its Fermi level, which its faces, strain or doping can therefore move, and it's calculated without spin–orbit coupling."]}, "run_times": ["structure search with the learned potential PET-MAD and D3 (108 atoms): 187 s on 16 vCPUs (AMD EPYC).", "r²SCAN+rVV10 relaxation of a slab in our DFT code, 3 runs (48 to 108 atoms): 98 to 1,823 s each on 16 vCPUs (AMD EPYC, Intel Xeon).", "r²SCAN+rVV10 single point of a slab in our DFT code, 2 runs (60 to 108 atoms): 514 to 2,479 s each on 60 vCPUs (Intel Xeon).", "r²SCAN+rVV10 single point of a slab in our DFT code (48 atoms): 113 s on 16 vCPUs (AMD EPYC).", "r²SCAN+rVV10 single point of a slab in our DFT code, with no result as it stopped with an error, 2 runs: 612 to 770 s each on 16 vCPUs (AMD EPYC, Intel Xeon)."]}